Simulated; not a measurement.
{"formula": "CaPbI4", "space_group": "C2/m", "property": "relaxed structure and formation energy", "method": {"name": "r²SCAN+rVV10", "program": "dft", "known_error": "On layered crystals in our tests, it missed measured formation enthalpies by 0.08 eV per atom and volumes by 1.9% on average. Its competing phases and elements may have used any of our builds. Put on one zero, their energies agreed within 0.13 meV per atom in nine of ten, but about one magnetic run in fifty ended in another state."}, "notes": ["A learned potential took the relaxation's first steps, and DFT finished it. No distortion of lower symmetry was looked for, except any that an order of spins or orbitals brings, so the crystal may be unstable against one.", "The values with spin–orbit coupling rest on a further run, with no atom moved. All the others leave it out. In our tests on four compounds of Pb, formation energies lay 0.12 eV per atom below measured enthalpies on average without the coupling, and 0.03 below with it.", "The hull is built from a list of measured and predicted phases of these elements, in the same method. Most of those were relaxed by a learned potential and then loosely by DFT, which in a few left the potential's cell as it was.", "Without spin–orbit coupling, which lowers free atoms of Tl, Pb, Bi and Po, the cohesive energy is too high.", "A label such as I1 counts that element's sites, in the structure's order.", "The formation energy is relative to fcc Ca, fcc Pb and solid I₂.", "The relaxed crystal is itself among the listed phases, one from the Materials Project.", "Without spin–orbit coupling, the gap in r²SCAN+rVV10 of a halide of Tl or Pb is typically about 10% too narrow.", "With spin–orbit coupling a gap in r²SCAN+rVV10 is usually too narrow, so it needn't be nearer the real one than the gap without."], "structure": {"cell": {"a": 15.999, "b": 4.51, "c": 7.888, "beta": 119.18}, "sites": [["Ca", "2a", 0, 0, 0], ["Pb", "2d", 0, 0.5, 0.5], ["I", "4i", 0.1311, 0, 0.8072], ["I", "4i", 0.3718, 0, 0.7138]], "relaxed_in": "r²SCAN+rVV10", "before_relaxation": {"source": "a calculated one from the Materials Project", "space_group": "C2/m", "cell": {"a": 16.614, "b": 4.568, "c": 7.984, "beta": 118.58}, "sites": [["Ca", "2a", 0, 0, 0], ["Pb", "2d", 0, 0.5, 0.5], ["I", "4i", 0.1249, 0, 0.8013], ["I", "4i", 0.378, 0, 0.7189]]}}, "values": {"formation_energy_eV_per_atom": -1.29, "energy_above_hull_meV_per_atom": 1, "cohesive_energy_eV_per_atom": 3.15, "band_gap_eV": 3.06, "gap_is_direct": false, "least_direct_gap_eV": 3.19, "density_g_per_cm3": 5.05, "volume_Å3_per_atom": 41.41, "magnetic_order": "none", "formation_energy_with_spin_orbit_eV_per_atom": -1.236, "band_gap_with_spin_orbit_eV": 2.34, "least_direct_gap_with_spin_orbit_eV": 2.43, "dimensions_of_bonding": 2, "is_polar": false, "nearest_neighbours_Å": {"Ca–I": 3.13, "Pb–I": 3.23}, "neighbours": {"Ca": "6 I (2 at 3.13 and 4 at 3.14 Å) [CaI₆ octahedron]", "Pb": "6 I at 3.23 Å [PbI₆ octahedron]", "I1": "1 Ca at 3.13 Å and 2 Pb at 3.23 Å", "I2": "2 Ca at 3.14 Å and 1 Pb at 3.23 Å"}, "lowest_mixture_of_other_formulas": [{"formula": "Ca2PbI6", "space_group": "P-31m", "share_of_atoms": 0.75, "formation_energy_eV_per_atom": -1.477, "structure_is_from": "Alexandria"}, {"formula": "PbI2", "space_group": "P6_3mc", "share_of_atoms": 0.25, "formation_energy_eV_per_atom": -0.732, "structure_is_from": "the Materials Project"}], "energy_above_that_mixture_meV_per_atom": 1}, "notes_on_the_results": {"notes": ["Through its 6 I, Ca shares edges with 2 Ca and 4 Pb. Through its 6 I, Pb shares edges with 4 Ca and 2 Pb.", "The strongest bonds, judged by their lengths, form layers, and the shortest contact between those is I–I at 4.19 Å.", "Another structure of this formula, one from the Materials Project in space group P2/m, is level with the crystal, and has nearly the same volume.", "No moments survive from a start with parallel spins.", "The band gap is indirect, from the zone-boundary point k = (0, 0, 0.5) to the zone-boundary point k = (1, 0, 0). The least direct gap lies at the zone-boundary point k = (0, 0, 0.5). Here k is in the reciprocal axes of the conventional cell."]}, "run_times": {"relaxation_and_ground_state": ["r²SCAN+rVV10 single point, 2 runs (6 atoms): 3 s (24 k-points) and 9 s (45 k-points, spin-polarised) on 4 vCPUs (AMD EPYC 9R45).", "r²SCAN+rVV10 relaxation, 2 runs (6 atoms): 15 s (45 k-points, 6 steps) and 28 s (200 k-points, 4 steps) on 4 vCPUs (Intel Xeon).", "r²SCAN+rVV10 single point with band energies (6 atoms, 45 k-points, bands at 105 k-points): 5 s on 16 vCPUs (AMD EPYC 9R45).", "r²SCAN+rVV10 single point with band energies, 2 runs (6 atoms, 45 k-points): 5 s (bands at 11 k-points) and 11 s (bands at 54 k-points) on 4 vCPUs.", "r²SCAN+rVV10+SOC single point with band energies (6 atoms, 24 k-points, bands at 10 k-points): 10 s on 4 vCPUs (Intel Xeon 6975P-C).", "r²SCAN+rVV10+SOC single point with band energies (6 atoms, 24 k-points, with a search for the band edges over many further k-points): 3 s on one H100 GPU.", "Together these used 6.7 vCPU-minutes and 3 s of an H100."]}}